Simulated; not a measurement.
{"formula": "Zn2TeSe", "space_group": "P3m1", "property": "spontaneous polarisation and its reversal", "method": {"name": "r²SCAN+rVV10, with a search for a non-polar structure from which the Berry phase could be followed, at 0 K", "program": "The DFT code, with our own scripts for that search", "known_error": "In our tests on eight crystals a second program repeated the reference's energy within about 4 meV per atom, but those references all had sound paths to their crystals, and lay less than 200 meV per atom above them."}, "notes": ["The reference was relaxed with its symmetry held, and is given with its own axes, origin and order of sites.", "The search went on to far references, which take a large shear, or a shift of over 1.2 Å for some atom or 0.56 Å as a root mean square.", "The values leave out spin–orbit coupling.", "The remaining notes are on the crystal's structure and ground state.", "Without spin–orbit coupling, a narrow gap in r²SCAN+rVV10 of a compound of Sb, Te, Hg or Tl can be too wide as well as too narrow.", "With spin–orbit coupling a gap in r²SCAN+rVV10 is usually too narrow, so it needn't be nearer the real one than the gap without."], "caution": "Some of these results are doubtful; see the notes after them.", "structure": {"cell": {"a": 4.139, "c": 6.809}, "sites": [["Zn", "1a", 0, 0, 0], ["Zn", "1b", "1/3", "2/3", 0.4679], ["Te", "1a", 0, 0, 0.613], ["Se", "1b", "1/3", "2/3", 0.1092]], "relaxed_in": "r²SCAN+rVV10", "starting_structure": "a calculated one from the Alexandria database"}, "values": {"spontaneous_polarisation_μC_per_cm2": null, "switching_barrier_upper_bound_meV_per_atom": null, "polar_well_depth_upper_bound_meV_per_atom": null, "ideal_switching_field_upper_bound_MV_per_cm": null, "reference_energy_above_the_crystal_meV_per_atom": 224, "reference_structure": {"space_group": "P-6m2", "cell": {"a": 4.325, "c": 6.331}, "sites": [["Zn", "1a", 0, 0, 0], ["Zn", "1d", "1/3", "2/3", 0.5], ["Te", "1b", 0, 0, 0.5], ["Se", "1c", "1/3", "2/3", 0]]}}, "ground_state": {"method": "r²SCAN+rVV10", "program": "dft", "energy_above_hull_meV_per_atom": 36, "magnetic_order": "none"}, "notes_on_the_results": {"notes": ["No polarisation or barrier is given. The reference is a non-polar structure halfway to the reversed crystal, but it has no gap, or one under 0.15 eV, in r²SCAN+rVV10 (whose gaps are usually too narrow). Each atom is taken straight to a nearby place of its kind in the reversed copy, so routes on which a group turns far, and most on which layers slide, aren't tried.", "With no path to it, a reference this high says little of how firmly the crystal is polar, and no depth is given for the polar well.", "A far one, in space group P4/mmm, lies 302 meV per atom above the crystal. It gives no polarisation, since it has no gap, or one under 0.15 eV, in r²SCAN+rVV10 (whose gaps are usually too narrow).", "The remaining notes are on the crystal's structure and ground state.", "Another structure of this formula, one from Alexandria in space group I-42d, lies 22 meV per atom below the crystal."]}, "run_times": {"this_property": ["r²SCAN+rVV10 relaxation, 5 runs (4 atoms): from 7 s (245 k-points, 2 steps) to 19 s (180 k-points, 11 steps) on 4 vCPUs (AMD EPYC), summing to 69 s.", "r²SCAN+rVV10 relaxation, 5 runs (4 atoms): from 7 s (2,592 k-points, 4 steps) to 44 s (1,920 k-points, 6 steps) on 16 vCPUs (AMD EPYC), summing to 99 s.", "r²SCAN+rVV10 single point with band energies, 3 runs (4 atoms, 567 k-points): from 7 s (bands at 14 k-points) to 15 s (bands at 183 k-points) on 4 vCPUs (AMD EPYC), summing to 30 s.", "r²SCAN+rVV10 single point with band energies (4 atoms, 567 k-points, bands at 550 k-points): 5 s on 16 vCPUs (AMD EPYC).", "The learned potential PET-OMat, screening of polarisation-switching paths (4 atoms, 2 paths): 9 s on 4 vCPUs (AMD EPYC).", "Together these used 35 vCPU-minutes."]}}